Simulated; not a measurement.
{"what": "The least recoil energy that knocks Si off a surface, as in sputtering and in the ion step of plasma atomic layer etching", "surface": "a rearranged form of bare β-Si₃N₄(0001)", "kick": "It's given to the Si atom, along the outward normal.", "series": "Other records change the material, its ending, the modifier, its coverage, the kicked atoms or the angle.", "method": "Born–Oppenheimer molecular dynamics in plane-wave PAW DFT, with r²SCAN in VASP, a cutoff of 400 eV and no dipole correction. It has Γ alone, Gaussian smearing of 0.08 eV, whose free energy it follows, and the PAW files H, N and Si.", "search": "The kicked atoms are given one common velocity, and the rest start still, at 0 K. Velocity Verlet moves them on VASP's forces, with no thermostat and a time step that keeps each move under about 0.1 Å. As bonds stretch, the electrons are solved again from spin-polarised starts, and a lower state is taken. A trial near the threshold then goes back to about where that state became the lower. The energy that it still gains is added to the outward motion of the kicked atoms and their ligands. A trial ends once the leading atom has turned back, or has come clear, with whatever it carries, by 2.5 Å more than the covalent radii's sum and at least 4 Å, or by 0.8 Å less once it's over the whole slab and pulled by under 0.2 eV/Å. One that does neither in 1.6 ps or 700 steps, or that nears the slab's next image, counts as not leaving. One that is clear counts as leaving if it has energy to spare. That is its kinetic energy along the normal, less the binding that remains and the numerical drift of the total energy, of which a hot molecule, or one with atoms that weren't kicked, is charged only its rise's share. The binding comes from the slab and the fragment calculated apart, each neutral and as it stands. Kicks are tried until one that takes it off and one that doesn't lie within 6%. That assumes that a stronger kick never does less, which can fail where the atom runs into others or can take them with it. Where that seemed likely, a weaker kick was tried too.", "limits": "This is one site and one direction, and counts only the first flight. What leaves is taken to be neutral, and the electrons stay in their lowest state that was found. Their total spin is free to change, which a real flight may be too quick for, and would then cost more. There are no vibrations, which would spread the threshold, and no spin–orbit coupling, which would lower it for a heavy open-shell atom. It isn't the ion energy at which sputtering begins, since an ion passes on only part of its energy, and that has to be turned outwards.", "check_against_measurements": "Three thresholds in r²SCAN were checked against electron-beam damage. A threshold's largest part is the energy to free an atom, which was checked by 24 elements' cohesive energies, without zero-point or spin–orbit terms. In r²SCAN those are a mean of 0.36 eV (6%) off, and the differences between elements 0.51 eV (25%), of which 94% have the right sign. The three thresholds meet the marks that were set beforehand, and those differences miss theirs, of 20%. Neither check has a surface of this sort, so it's unchecked.", "slab": "H₁₈N₆₀Si₄₅, over 150 Å². The slab was cut from the bulk crystal, with five atomic planes. Its lowest layers are held at the bulk's places, and their cut bonds are capped with H. Its top was annealed with the learned potential PET-MAD-S 1.6, and r²SCAN+rVV10 then chose among several forms. This is the cleaved face, whose threefold Si and twofold N atoms have states in the gap. The crystal's own narrow channels run straight through the slab, to its held back. All that, and any count in its name, describes the surface as it was first made. A further search with nothing added, on learned potentials and then in DFT, found a rearranged form, which is the start here. Its energy against the first, in eV a cell, is -1.51 in r²SCAN+rVV10, -1.93 in RPBE and -1.71 in rev-vdW-DF2. Back bonds broken: 3 Si–N. New ones: 9 Si–N. Pairs of tetrahedra that share an edge, which may be unusually reactive: 9, against 0 at first. A real surface needn't have this form. Its lattice is r²SCAN+rVV10's, from our DFT code. Its free atoms were relaxed in r²SCAN in VASP, to a largest force of 0.03 eV/Å.", "threshold_in_r²SCAN": {"eV": 19.3, "between_eV": [18.85, 19.68], "found": "as the middle of those two kicks, to within 2.2%", "the_Si_leaves_just_above_it_as": "Si", "ratio_to_the_frozen_removal_energy": 1.33, "note": "After a kick of 18.85 eV, SiN turns back, with any bonds to the slab stretched far or broken. It then still has 1.7 eV of sideways motion, and wasn't followed further, so it might bounce off, and a kick under this threshold remove it in the end."}, "the_kicked_atoms": {"about": "In r²SCAN, before the kick. Bonds are judged by distance, up to 1.25 times the covalent radii's sum, but none is counted between a compound's cations, and only one for an H on a non-metal. Bader's charges scatter by about 0.1 e between like atoms.", "kicked_mass_Da": 28.1, "depth_of_the_Si_under_the_highest_atom_Å": 0.61, "bonds_to_the_rest_Å": {"Si–N": [1.68, 1.74, 1.75, 1.88]}, "Bader_charges_e": {"the_kicked_Si": 3.0, "mean_of_the_atoms_that_hold_it": {"N": -2.23}}, "the_slab's_gap_on_these_k_points_eV": 3.23}, "frozen_removal_energy": {"about": "The energy to take the kicked atoms far away with every atom frozen, theirs and the slab's, as single points on the r²SCAN structure. The slab and the free atoms are each neutral, and each the lowest that a few starting spins led to. The other methods start from r²SCAN's electronic states, and only rVV10 has long-range dispersion. Nothing relaxes, so it's more than a desorption energy.", "eV": {"r²SCAN": 14.46, "r²SCAN+rVV10": 14.62, "PBEsol": 15.07, "RPBE": 13.43, "HSE06": 14.87}, "the_methods": "agree that it costs energy", "spread_eV": 1.64, "spread_%_of_r²SCAN's": 11.3, "moments_in_r²SCAN_μB": {"free Si": 2, "the slab that is left": 4.0}}, "trials_in_r²SCAN": [{"kick_eV": 18.85, "outcome": "the Si turned back, while still moving fast sideways", "after_fs": 101, "steps_calculated": 112, "highest_rise_Å": 4.62, "gained_by_changes_of_spin_state_eV": 0.17, "drift_of_the_total_energy_%_of_the_kick": -0.4}, {"kick_eV": 19.68, "outcome": "Si leaves", "after_fs": 110, "steps_calculated": 77, "highest_rise_Å": 5.76, "kinetic_energy_along_the_normal_eV": 0.83, "binding_that_remains_eV": 0.15, "spare_eV": 0.7, "gained_by_changes_of_spin_state_eV": 0.01, "drift_of_the_total_energy_%_of_the_kick": -0.1}, {"kick_eV": 20.55, "outcome": "Si leaves", "after_fs": 84, "steps_calculated": 70, "highest_rise_Å": 5.68, "kinetic_energy_along_the_normal_eV": 2.9, "binding_that_remains_eV": 0.12, "spare_eV": 2.83, "gained_by_changes_of_spin_state_eV": 0.01, "drift_of_the_total_energy_%_of_the_kick": -0.3}], "the_slowest_flight_that_left": {"about": "In r²SCAN, after the kick of 19.68 eV. The rise, the kinetic energy and the pull are along the normal, for the centre of mass of the kicked atoms with any ligands that hung on them, less any that have broken away. Their moment is that within the PAW spheres, which hold only part of it.", "columns": ["fs", "rise_Å", "kinetic_energy_eV", "the_cell's_potential_energy_eV", "pull_back_eV_per_Å", "moment_μB"], "rows": [[4.74, 0.54, 17.06, 2.56, 7.48, 0.0], [9.93, 1.07, 14.47, 4.82, 4.06, 0.26], [14.57, 1.52, 12.43, 6.73, 2.81, 0.0], [20.62, 2.05, 10.17, 8.89, 5.23, 0.02], [27.5, 2.58, 7.37, 11.19, 4.77, 0.16], [34.11, 3.02, 5.63, 12.3, 3.3, 0.3], [43.07, 3.54, 4.14, 13.23, 2.6, 0.39], [53.1, 4.03, 2.95, 14.03, 2.26, 0.43], [66.2, 4.56, 1.87, 15.0, 1.78, 0.46], [80.64, 5.02, 1.21, 15.87, 1.04, 0.51], [100.58, 5.54, 0.88, 15.81, 0.32, 0.54]], "hardest_pull_eV_per_Å": 7.71, "at_a_rise_of_Å": 0.63, "as_Si_comes_clear": {"angle_from_the_normal_deg": 53, "kinetic_energy_of_its_sideways_motion_eV": 1.41, "kinetic_energy_of_the_slab_eV": 1.62, "largest_move_of_an_atom_of_the_slab_Å": 1.65}}, "least_energy_of_a_particle_that_could_give_the_kick": {"about": "By the kinematics of one elastic head-on collision, from the r²SCAN threshold. They hold only for one direct hit from behind the atom, as by an electron that has crossed a thin foil, and aren't thresholds for a plasma's ions.", "an_ion_eV": {"He": 44.1, "Ne": 19.8, "Ar": 19.9, "Kr": 25.6, "Xe": 33.2}, "an_electron_keV": 205.0}, "tests_of_the_method": {"The frozen removal energy in r²SCAN on a shifted 2×2 mesh": {"eV": 14.46, "difference_eV": 0.0, "difference_%": 0.0}}, "structure": {"about": "In Å, with atoms counted from 0.", "cell": [[13.158, 0.0, 0.0], [-6.579, 11.395, 0.0], [0.0, 0.0, 21.5]], "symbols": ["Si", "Si", "Si", "Si", "Si", "Si", "Si", "Si", "Si", "N", "N", "N", "N", "N", "N", "N", "N", "N", "N", "N", "N", "Si", "Si", "Si", "Si", "Si", "Si", "Si", "Si", "Si", "N", "N", "N", "N", "N", "N", "N", "N", "N", "N", "N", "N", "H", "H", "H", "H", "H", "H", "H", "H", "H", "H", "H", "H", "H", "H", "H", "H", "H", "H", "Si", "Si", "Si", "Si", "Si", "Si", "Si", "Si", "Si", "N", "N", "N", "N", "N", "N", "N", "N", "N", "N", "N", "N", "Si", "Si", "Si", "Si", "Si", "Si", "Si", "Si", "Si", "N", "N", "N", "N", "N", "N", "N", "N", "N", "N", "Si", "Si", "Si", "Si", "Si", "Si", "Si", "Si", "Si", "N", "N", "N", "N", "N", "N", "N", "N", "N", "N", "N", "N", "N", "N"], "positions": [[1.52, 2.207, 3.197], [1.52, 9.804, 3.197], [8.099, 6.006, 3.197], [3.908, 4.011, 3.197], [10.487, 0.212, 3.197], [-2.672, 7.809, 3.197], [1.152, 5.177, 3.197], [7.731, 1.378, 3.197], [7.731, 8.975, 3.197], [2.193, 3.798, 3.197], [8.772, 0.0, 3.197], [-4.386, 7.597, 3.197], [-0.203, 9.989, 3.197], [6.376, 6.19, 3.197], [-0.203, 2.392, 3.197], [4.609, 2.426, 3.197], [4.609, 10.023, 3.197], [-1.97, 6.225, 3.197], [-4.406, 10.375, 3.197], [2.173, 6.577, 3.197], [8.752, 2.779, 3.197], [5.059, 1.591, 4.649], [5.059, 9.188, 4.649], [-1.52, 5.39, 4.649], [-3.908, 11.183, 4.649], [2.672, 7.384, 4.649], [9.251, 3.586, 4.649], [-1.152, 10.017, 4.649], [5.427, 6.218, 4.649], [-1.152, 2.42, 4.649], [4.386, 0.0, 4.649], [4.386, 7.597, 4.649], [-2.193, 3.798, 4.649], [0.203, 5.205, 4.649], [6.782, 1.406, 4.649], [6.782, 9.003, 4.649], [1.97, 1.372, 4.649], [1.97, 8.969, 4.649], [8.549, 5.171, 4.649], [4.406, 4.818, 4.649], [10.985, 1.02, 4.649], [-2.173, 8.617, 4.649], [4.546, 1.866, 2.36], [4.546, 9.463, 2.36], [-2.033, 5.664, 2.36], [-3.89, 10.602, 2.359], [2.69, 6.803, 2.359], [9.268, 3.005, 2.359], [-0.657, 10.323, 2.36], [5.922, 6.525, 2.36], [-0.657, 2.727, 2.36], [1.971, 1.461, 2.0], [1.971, 9.058, 2.0], [8.55, 5.26, 2.0], [4.328, 4.775, 2.0], [10.907, 0.976, 2.0], [-2.251, 8.573, 2.0], [0.28, 5.159, 2.0], [6.859, 1.361, 2.0], [6.859, 8.958, 2.0], [1.441, 2.179, 6.114], [1.441, 9.777, 6.114], [8.02, 5.979, 6.113], [3.917, 4.001, 6.066], [10.497, 0.203, 6.066], [-2.662, 7.801, 6.066], [1.23, 5.111, 6.068], [7.809, 1.312, 6.068], [7.809, 8.909, 6.067], [2.232, 3.707, 6.085], [8.812, -0.091, 6.085], [-4.347, 7.505, 6.085], [-0.248, 10.093, 6.104], [6.331, 6.295, 6.104], [-0.248, 2.496, 6.104], [4.734, 2.447, 6.146], [4.735, 10.043, 6.146], [-1.845, 6.246, 6.146], [-4.386, 10.367, 6.102], [2.193, 6.569, 6.102], [8.772, 2.771, 6.102], [5.327, 1.724, 7.647], [5.327, 9.32, 7.647], [-1.252, 5.522, 7.647], [-3.886, 11.274, 7.575], [2.693, 7.475, 7.576], [9.272, 3.677, 7.575], [-1.207, 10.127, 7.566], [5.372, 6.329, 7.566], [-1.208, 2.53, 7.566], [4.414, 7.799, 7.794], [0.418, 4.921, 7.626], [6.997, 1.123, 7.626], [6.997, 8.72, 7.626], [1.612, 1.214, 7.514], [1.612, 8.811, 7.514], [8.192, 5.013, 7.513], [4.186, 5.1, 7.317], [10.765, 1.302, 7.317], [-2.393, 8.899, 7.317], [0.411, 0.406, 8.607], [0.411, 8.003, 8.607], [6.99, 4.206, 8.606], [4.402, 4.398, 8.89], [4.401, 11.994, 8.891], [-2.178, 8.196, 8.891], [1.668, 5.195, 8.841], [8.246, 1.398, 8.842], [-4.911, 8.994, 8.841], [9.416, 0.476, 9.496], [-1.064, 6.861, 8.727], [5.915, 5.509, 9.042], [-4.829, 10.684, 8.972], [5.515, 3.063, 8.728], [8.329, 3.088, 8.972], [2.838, 4.274, 9.497], [1.75, 6.886, 8.972], [5.515, 10.659, 8.727], [-2.165, 4.001, 7.793], [-0.664, 1.711, 9.042], [-3.742, 8.073, 9.497], [-0.664, 9.307, 9.041], [-2.165, 11.598, 7.794]], "held_atoms": [0, 1, 2, 3, 4, 5, 6, 7, 8, 9, 10, 11, 12, 13, 14, 15, 16, 17, 18, 19, 20, 21, 22, 23, 24, 25, 26, 27, 28, 29, 30, 31, 32, 33, 34, 35, 36, 37, 38, 39, 40, 41, 42, 43, 44, 45, 46, 47, 48, 49, 50, 51, 52, 53, 54, 55, 56, 57, 58, 59], "kicked_atoms": [103], "direction_of_the_kick": [0, 0, 1], "moves_of_over_0.2_Å_by_the_end_of_the_trial_at_19.68_eV": {"N 73": [-0.06, -0.18, 0.09], "Si 83": [0.19, -0.01, 0.08], "Si 88": [-0.05, -0.12, 0.16], "N 96": [0.23, 0.01, -0.03], "N 97": [-0.33, -0.04, 0.56], "Si 102": [0.23, 0.06, -0.13], "Si 103": [-1.97, -0.13, 5.76], "Si 106": [0.74, 0.19, 0.19], "N 111": [0.42, 0.14, -0.01], "N 113": [0.36, 0.12, -0.34], "N 115": [-0.77, 0.89, 1.16], "N 116": [0.25, 0.16, 0.05]}}, "run_times": ["r²SCAN relaxation in VASP (123 atoms): 305 s on 32 vCPUs (AMD EPYC).", "single point in VASP (r²SCAN), 6 runs (122 to 123 atoms): 78 to 821 s each on 32 vCPUs (AMD EPYC).", "single points of a free atom or molecule in VASP, in several spin states (r²SCAN) (1 atoms): 33 s on 16 vCPUs (AMD EPYC).", "a leg of a r²SCAN trajectory in VASP, 12 runs (123 atoms): 1,628 to 6,363 s each on 32 vCPUs (AMD EPYC, Intel Xeon).", "single points in VASP (r²SCAN, r²SCAN+rVV10, PBEsol, RPBE), 2 runs (122 to 123 atoms): 122 to 253 s each on 32 vCPUs (AMD EPYC).", "single points of a free atom or molecule in VASP, in several spin states (r²SCAN, r²SCAN+rVV10, PBEsol, RPBE) (1 atoms): 51 s on 16 vCPUs (AMD EPYC).", "r²SCAN single point in VASP, with Bader's charges by critic2 (123 atoms): 148 s on 32 vCPUs (AMD EPYC).", "single points in VASP (r²SCAN, HSE06), 2 runs (122 to 123 atoms): 410 to 793 s each on 32 vCPUs (AMD EPYC).", "single points of a free atom or molecule in VASP, in several spin states (r²SCAN, HSE06) (1 atoms): 46 s on 16 vCPUs (AMD EPYC)."]}